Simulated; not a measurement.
{"material": "ZrNi₂Ga on 4H-SiC(000-1)", "family": "contacts to silicon carbide", "design": {"semiconductor": "4H-SiC", "face": "(000-1)", "contact": "ZrNi2Ga"}, "name": "ZrNi₂Ga on 4H-SiC(000-1)", "semiconductor": "4H-SiC", "semiconductor_face": "(000-1)", "contact": "ZrNi2Ga", "contact_structure": "relaxed from COD 1522464", "contact_space_group": "Fm-3m", "spin": "none, so any magnetic order is left out", "terminating_element": null, "segregated_element": null, "method": "Periodic cells of alternating semiconductor and contact, each with two interfaces and its own orientation of the contact, which takes the strain. The learned potential PET-MAD chose each cell's endings and arrangement. Our DFT code then relaxed all but the semiconductor's middle in r²SCAN (PAW, 480 eV). A barrier joins r²SCAN's Fermi level to the bulk's HSE06 band edges through the electrostatic potential in that middle, with spin–orbit coupling in the valence edge. It is the named face's, and the interface energy is the mean of that face's and the opposite one's. The interface energy is against the bulk semiconductor and the strained contact, whose strain energy is the learned potential's, at the chemical potentials given, and against the pure element for any added atoms. A relaxation has settled once its forces are under 0.12 eV/Å and the next step promises under 0.03 eV, or once they are under 0.35 eV/Å and two steps have gained under 0.03 eV.", "check_against_measurements": {"summary": "This method failed its comparison with measurements on such contacts. Against 8 published barriers of cleanly laid or reacted contacts on bare 6H-SiC, it was 0.39 eV off (root mean square), and 0.18 eV too high on average. Seven more, on oxygen-covered 3C-SiC, were 0.71 eV too low. Over all 15, the difference between two contacts was 0.51 eV off, which is worse than the 0.41 eV of predicting none, and had the right sign in only 12 of 23 pairs that differ by 0.2 eV or more. Most compounds, and interface energies, are unchecked. The calculated gaps are 0.11 to 0.14 eV under the measured ones in Hara's thesis (Kyoto University). So these values are this method's, and aren't known to be a real contact's.", "properties": {}}, "notes": ["with one cell, the barrier is that of the arrangement found, and another search could give a different one", "on this polar face the barrier is rough, as the potential's slope in the semiconductor's middle is followed in a straight line to the face", "every interface is clean and at 0 K; the search lets the outer 3 to 4 Å of each crystal mix, which for a reactive metal can take up most or all of the contact, as that may be only 11 Å thick", "the search is short and can miss the lowest arrangement, and the barriers have no image lowering or band bending", "the k-mesh is shifted to leave out the zone's centre, so states at a band's very edge aren't sampled; a negative barrier means that the Fermi level lies in the band, and its size is rough", "VASP supplied the band edges' small steps from the k-mesh to the true extrema, and the spin–orbit shift", "the search could add or remove outer atoms, so the element that meets the contact needn't be the one that usually ends this face"], "electron_barrier_eV": 1.16, "hole_barrier_eV": 1.97, "hse06_band_gap_eV": 3.14, "interface_energy_J_per_m2": 1.51, "values_are": "means over the cells", "cells_without_a_result": 0, "barrier_standard_error_eV": 0.27, "barrier_standard_error_is": "from the 0.27 eV by which such a contact's cells usually scatter", "chemical_potentials_against_the_elements_eV": {"Si": -0.36, "C": -0.36, "Zr": -0.72, "Ni": -0.36, "Ga": -0.72}, "cells": [{"contact_face": "(111)", "contact_strains_percent": [-5.1, -5.1], "area_angstrom2": 57.4, "formula": "C56Ga16Ni31Si64Zr12", "electron_barrier_eV": 1.16, "hole_barrier_eV": 1.97, "interface_energy_J_per_m2": 1.51, "rough_electron_barrier_at_the_opposite_face_eV": 1.1, "k_mesh": [4, 4, 1], "largest_force_eV_per_angstrom": 0.054, "relaxation_settled": true, "thickest_mixed_layer_angstrom": 0.5, "contact_atoms": 59, "contact_atoms_over_3.6_angstrom_from_the_semiconductors": 35, "structure_from_the_learned_potential": {"lattice_angstrom": [[6.152, 5.327, 0.0], [-7.689, 2.664, 0.0], [0.004, -0.017, 36.478]], "species": ["Zr", "Zr", "Zr", "Zr", "Ga", "Ga", "Ga", "Ga", "Ni", "Ni", "Ni", "Si", "Ni", "Ni", "Ni", "Ni", "Si", "Si", "Si", "Si", "Si", "Si", "Si", "C", "C", "C", "C", "C", "C", "C", "Si", "Si", "Si", "Si", "Si", "Si", "Si", "C", "C", "C", "C", "C", "C", "C", "Si", "Si", "Si", "Si", "Si", "Si", "Si", "C", "C", "C", "C", "C", "C", "C", "Si", "Si", "Si", "Si", "Si", "Si", "Si", "C", "C", "C", "C", "C", "C", "C", "Si", "Si", "Si", "Si", "Si", "Si", "Si", "C", "C", "C", "C", "C", "C", "C", "Si", "Si", "Si", "Si", "Si", "Si", "Si", "C", "C", "C", "C", "C", "C", "C", "Si", "Si", "Si", "Si", "Si", "Si", "Si", "C", "C", "C", "C", "C", "C", "C", "Si", "Si", "Si", "Si", "Si", "Si", "Si", "C", "C", "C", "C", "C", "C", "C", "Si", "Si", "Si", "Si", "Si", "Si", "Si", "Ni", "Ni", "Ni", "Ni", "Ni", "Ni", "Ni", "Ga", "Ga", "Ga", "Ga", "Ni", "Zr", "Zr", "Zr", "Zr", "Ni", "Ni", "Ni", "Ni", "Ga", "Ga", "Ga", "Ga", "Ni", "Ni", "Ni", "Ni", "Zr", "Zr", "Zr", "Zr", "Ni", "Ni", "Ni", "Ni", "Ga", "Ga", "Ga", "Ga", "Ni", "Ni", "Ni", "Ni"], "cartesian_positions_angstrom": [[-3.072, 5.339, -14.922], [0.774, 3.942, -14.817], [-2.254, 1.377, -14.817], [-6.207, 2.7, -14.816], [-0.611, 5.765, -13.198], [-3.935, 2.988, -13.196], [3.013, 4.59, -13.199], [0.001, 1.784, -13.157], [-1.677, 3.545, -12.877], [2.364, 2.357, -12.882], [5.466, 4.777, -12.876], [-3.077, 5.335, -12.384], [-2.126, 1.22, -12.071], [0.578, 3.908, -12.07], [-6.136, 2.89, -12.064], [1.539, 6.223, -11.97], [-1.607, 7.923, -10.502], [-1.566, 2.762, -10.502], [1.634, 2.644, -10.503], [-4.584, 2.639, -10.368], [0.011, 5.37, -10.369], [3.037, 5.32, -10.37], [-3.074, 5.331, -10.174], [0.025, 3.549, -9.855], [-6.171, 3.536, -9.854], [-1.547, 0.916, -9.854], [-1.518, 6.215, -9.706], [-3.09, 3.54, -9.707], [3.07, 3.574, -9.708], [1.537, 6.219, -9.696], [-1.543, 0.902, -7.918], [0.013, 3.554, -7.918], [-6.158, 3.544, -7.919], [-1.523, 6.225, -7.838], [-3.077, 3.538, -7.838], [3.063, 3.564, -7.839], [1.538, 6.218, -7.825], [-0.0, 1.778, -7.302], [-1.527, 4.433, -7.259], [-4.628, 4.438, -7.259], [4.616, 4.457, -7.259], [0.006, 7.12, -7.238], [-3.068, 1.767, -7.238], [1.523, 4.441, -7.238], [0.001, 1.778, -5.374], [1.531, 4.438, -5.345], [-4.619, 4.44, -5.355], [4.616, 4.448, -5.355], [-3.069, 1.772, -5.344], [-1.533, 4.437, -5.355], [0.002, 7.113, -5.345], [-6.156, 3.558, -4.724], [3.077, 3.555, -4.727], [-3.077, 3.553, -4.727], [-1.537, 6.216, -4.727], [-1.53, 0.891, -4.724], [-0.002, 3.547, -4.724], [1.538, 6.217, -4.721], [-6.152, 3.552, -2.832], [3.076, 3.552, -2.832], [-3.076, 3.552, -2.832], [-1.538, 6.215, -2.832], [-1.538, 0.888, -2.832], [0.0, 3.552, -2.832], [1.538, 6.215, -2.832], [-4.614, 2.664, -2.209], [-3.076, 5.327, -2.209], [-1.538, 2.664, -2.209], [0.0, 5.327, -2.209], [0.0, 0.0, -2.209], [1.538, 2.664, -2.209], [3.076, 5.327, -2.209], [-4.614, 2.664, -0.315], [-3.076, 5.327, -0.315], [-1.538, 2.664, -0.315], [0.0, 5.327, -0.315], [0.0, 0.0, -0.315], [1.538, 2.664, -0.315], [3.076, 5.327, -0.315], [-6.152, 3.552, 0.315], [3.076, 3.552, 0.315], [-3.076, 3.552, 0.315], [-1.538, 6.215, 0.315], [-1.538, 0.888, 0.315], [0.0, 3.552, 0.315], [1.538, 6.215, 0.315], [-6.152, 3.552, 2.203], [3.076, 3.552, 2.203], [-3.076, 3.552, 2.203], [-1.538, 6.215, 2.203], [-1.538, 0.888, 2.203], [0.0, 3.552, 2.203], [1.538, 6.215, 2.203], [0.0, 1.776, 2.826], [1.538, 4.44, 2.826], [-4.614, 4.44, 2.826], [4.614, 4.44, 2.826], [-3.076, 1.776, 2.826], [-1.538, 4.44, 2.826], [0.0, 7.103, 2.826], [-0.0, 1.775, 4.712], [1.538, 4.446, 4.722], [-4.611, 4.442, 4.714], [4.615, 4.435, 4.714], [-3.082, 1.772, 4.722], [-1.542, 4.44, 4.714], [0.006, 7.099, 4.723], [-6.145, 3.55, 5.34], [3.074, 3.556, 5.357], [-3.08, 3.547, 5.357], [-1.533, 6.214, 5.359], [-1.542, 0.882, 5.339], [-0.003, 3.557, 5.338], [1.538, 6.214, 5.403], [-0.006, 3.552, 7.212], [-1.538, 0.88, 7.213], [-6.148, 3.553, 7.214], [-3.075, 3.542, 7.24], [3.069, 3.551, 7.24], [-1.533, 6.218, 7.243], [1.538, 6.213, 7.322], [-3.076, 5.324, 7.825], [-1.535, 2.653, 7.827], [1.528, 2.663, 7.829], [0.004, 0.006, 7.832], [-0.021, 5.313, 7.918], [-4.614, 2.685, 7.917], [3.097, 5.312, 7.916], [-3.079, 5.321, 9.667], [-1.25, 2.53, 9.686], [1.271, 2.49, 9.69], [-0.025, 0.321, 9.691], [-0.09, 5.179, 9.827], [-4.694, 2.817, 9.826], [3.255, 5.312, 9.826], [1.545, 6.215, 11.017], [5.013, 4.328, 11.042], [-4.722, 4.826, 11.044], [-1.818, 4.152, 11.042], [-2.199, 1.427, 11.439], [-6.286, 2.689, 11.442], [0.811, 3.866, 11.452], [0.012, 1.775, 12.203], [-3.807, 3.0, 12.362], [-0.686, 5.846, 12.369], [2.978, 4.463, 12.367], [-3.07, 5.325, 13.067], [2.161, 2.156, 13.861], [5.417, 5.046, 13.858], [-1.4, 3.444, 13.859], [1.547, 6.21, 13.952], [-3.817, 3.134, 15.0], [0.01, 1.772, 15.197], [-0.797, 5.766, 15.003], [3.105, 4.402, 15.001], [-6.129, 2.641, 15.867], [-2.319, 1.323, 15.866], [-3.067, 5.321, 15.746], [0.787, 4.01, 15.87], [5.384, 4.857, 16.44], [1.547, 6.211, 16.531], [2.338, 2.218, 16.444], [-1.543, 3.563, 16.441], [3.098, 4.42, 17.747], [-0.78, 5.761, 17.747], [0.008, 1.768, 17.781], [-3.83, 3.12, 17.748], [-6.141, 2.648, 19.055], [-2.306, 1.325, 19.056], [-3.068, 5.319, 19.025], [0.782, 3.993, 19.053], [5.392, 4.875, 19.667], [1.547, 6.207, 19.699], [2.316, 2.211, 19.668], [-1.529, 3.544, 19.668], [3.073, 4.46, 20.446], [-0.73, 5.761, 20.445], [0.009, 1.768, 20.444], [-3.854, 3.078, 20.446]]}, "structure_relaxed_in_r2scan": {"lattice_angstrom": [[6.152, 5.327, 0.0], [-7.689, 2.664, 0.0], [0.014, -0.012, 36.415]], "species": ["Zr", "Zr", "Zr", "Zr", "Ga", "Ga", "Ga", "Ga", "Ni", "Ni", "Ni", "Si", "Ni", "Ni", "Ni", "Ni", "Si", "Si", "Si", "Si", "Si", "Si", "Si", "C", "C", "C", "C", "C", "C", "C", "Si", "Si", "Si", "Si", "Si", "Si", "Si", "C", "C", "C", "C", "C", "C", "C", "Si", "Si", "Si", "Si", "Si", "Si", "Si", "C", "C", "C", "C", "C", "C", "C", "Si", "Si", "Si", "Si", "Si", "Si", "Si", "C", "C", "C", "C", "C", "C", "C", "Si", "Si", "Si", "Si", "Si", "Si", "Si", "C", "C", "C", "C", "C", "C", "C", "Si", "Si", "Si", "Si", "Si", "Si", "Si", "C", "C", "C", "C", "C", "C", "C", "Si", "Si", "Si", "Si", "Si", "Si", "Si", "C", "C", "C", "C", "C", "C", "C", "Si", "Si", "Si", "Si", "Si", "Si", "Si", "C", "C", "C", "C", "C", "C", "C", "Si", "Si", "Si", "Si", "Si", "Si", "Si", "Ni", "Ni", "Ni", "Ni", "Ni", "Ni", "Ni", "Ga", "Ga", "Ga", "Ga", "Ni", "Zr", "Zr", "Zr", "Zr", "Ni", "Ni", "Ni", "Ni", "Ga", "Ga", "Ga", "Ga", "Ni", "Ni", "Ni", "Ni", "Zr", "Zr", "Zr", "Zr", "Ni", "Ni", "Ni", "Ni", "Ga", "Ga", "Ga", "Ga", "Ni", "Ni", "Ni", "Ni"], "cartesian_positions_angstrom": [[-3.109, 5.327, -14.942], [0.781, 3.921, -14.816], [-2.256, 1.367, -14.788], [-6.221, 2.706, -14.828], [-0.635, 5.755, -13.235], [-3.936, 2.999, -13.216], [3.013, 4.566, -13.2], [-0.001, 1.777, -13.162], [-1.659, 3.534, -12.817], [2.354, 2.331, -12.802], [5.462, 4.788, -12.837], [-3.064, 5.333, -12.417], [-2.146, 1.22, -12.111], [0.618, 3.935, -12.138], [-6.131, 2.84, -12.135], [1.543, 6.226, -11.946], [-1.595, 7.919, -10.507], [-1.57, 2.757, -10.501], [1.627, 2.656, -10.496], [-4.607, 2.654, -10.363], [0.01, 5.345, -10.365], [3.057, 5.331, -10.359], [-3.075, 5.33, -10.209], [0.022, 3.539, -9.83], [-6.179, 3.544, -9.834], [-1.532, 0.917, -9.837], [-1.515, 6.208, -9.708], [-3.096, 3.541, -9.706], [3.074, 3.578, -9.706], [1.537, 6.219, -9.706], [-1.539, 0.902, -7.912], [0.011, 3.549, -7.909], [-6.163, 3.546, -7.91], [-1.522, 6.219, -7.844], [-3.082, 3.539, -7.843], [3.067, 3.566, -7.841], [1.538, 6.218, -7.831], [-0.001, 1.778, -7.28], [-1.53, 4.431, -7.252], [-4.628, 4.439, -7.252], [4.62, 4.455, -7.252], [0.007, 7.116, -7.235], [-3.07, 1.766, -7.237], [1.526, 4.443, -7.235], [-0.0, 1.777, -5.366], [1.531, 4.44, -5.345], [-4.621, 4.44, -5.354], [4.617, 4.448, -5.354], [-3.07, 1.772, -5.346], [-1.534, 4.436, -5.354], [0.002, 7.111, -5.345], [-6.156, 3.556, -4.72], [3.077, 3.555, -4.725], [-3.078, 3.552, -4.725], [-1.537, 6.215, -4.724], [-1.533, 0.891, -4.72], [-0.001, 3.548, -4.72], [1.538, 6.217, -4.717], [-6.152, 3.552, -2.832], [3.076, 3.552, -2.832], [-3.076, 3.552, -2.832], [-1.538, 6.215, -2.832], [-1.538, 0.888, -2.832], [0.0, 3.552, -2.832], [1.538, 6.215, -2.832], [-4.614, 2.664, -2.209], [-3.076, 5.327, -2.209], [-1.538, 2.664, -2.209], [0.0, 5.327, -2.209], [0.0, 0.0, -2.209], [1.538, 2.664, -2.209], [3.076, 5.327, -2.209], [-4.614, 2.664, -0.315], [-3.076, 5.327, -0.315], [-1.538, 2.664, -0.315], [0.0, 5.327, -0.315], [0.0, 0.0, -0.315], [1.538, 2.664, -0.315], [3.076, 5.327, -0.315], [-6.152, 3.552, 0.315], [3.076, 3.552, 0.315], [-3.076, 3.552, 0.315], [-1.538, 6.215, 0.315], [-1.538, 0.888, 0.315], [0.0, 3.552, 0.315], [1.538, 6.215, 0.315], [-6.152, 3.552, 2.203], [3.076, 3.552, 2.203], [-3.076, 3.552, 2.203], [-1.538, 6.215, 2.203], [-1.538, 0.888, 2.203], [0.0, 3.552, 2.203], [1.538, 6.215, 2.203], [0.0, 1.776, 2.826], [1.538, 4.44, 2.826], [-4.614, 4.44, 2.826], [4.614, 4.44, 2.826], [-3.076, 1.776, 2.826], [-1.538, 4.44, 2.826], [0.0, 7.103, 2.826], [0.001, 1.778, 4.713], [1.541, 4.45, 4.726], [-4.609, 4.445, 4.72], [4.618, 4.438, 4.719], [-3.082, 1.776, 4.729], [-1.542, 4.442, 4.72], [0.006, 7.098, 4.728], [-6.144, 3.552, 5.331], [3.077, 3.561, 5.356], [-3.08, 3.55, 5.364], [-1.532, 6.214, 5.362], [-1.54, 0.886, 5.334], [-0.002, 3.561, 5.33], [1.539, 6.217, 5.404], [-0.007, 3.558, 7.203], [-1.529, 0.884, 7.209], [-6.143, 3.563, 7.205], [-3.075, 3.553, 7.262], [3.077, 3.56, 7.248], [-1.534, 6.219, 7.259], [1.54, 6.218, 7.335], [-3.079, 5.334, 7.845], [-1.526, 2.652, 7.822], [1.525, 2.675, 7.806], [0.016, 0.017, 7.818], [-0.017, 5.308, 7.923], [-4.623, 2.694, 7.926], [3.108, 5.326, 7.922], [-3.105, 5.345, 9.703], [-1.254, 2.524, 9.688], [1.286, 2.535, 9.667], [0.027, 0.314, 9.681], [-0.061, 5.117, 9.828], [-4.78, 2.812, 9.83], [3.297, 5.37, 9.825], [1.553, 6.201, 11.03], [5.017, 4.387, 11.043], [-4.77, 4.787, 11.045], [-1.818, 4.147, 11.03], [-2.203, 1.463, 11.473], [-6.303, 2.641, 11.496], [0.81, 3.846, 11.489], [0.02, 1.75, 12.225], [-3.86, 2.99, 12.359], [-0.695, 5.799, 12.358], [2.98, 4.472, 12.35], [-3.091, 5.323, 13.009], [2.18, 2.161, 13.879], [5.428, 5.005, 13.854], [-1.422, 3.44, 13.828], [1.522, 6.194, 13.957], [-3.828, 3.107, 14.996], [0.013, 1.763, 15.159], [-0.79, 5.747, 14.999], [3.106, 4.403, 14.993], [-6.142, 2.642, 15.906], [-2.317, 1.307, 15.848], [-3.083, 5.307, 15.75], [0.78, 3.989, 15.883], [5.375, 4.849, 16.44], [1.532, 6.196, 16.515], [2.318, 2.206, 16.52], [-1.554, 3.54, 16.404], [3.106, 4.439, 17.713], [-0.791, 5.737, 17.713], [-0.035, 1.768, 17.75], [-3.797, 3.089, 17.71], [-6.134, 2.65, 18.957], [-2.303, 1.317, 19.077], [-3.062, 5.315, 18.985], [0.78, 3.989, 18.999], [5.405, 4.864, 19.556], [1.533, 6.203, 19.588], [2.321, 2.208, 19.513], [-1.532, 3.545, 19.576], [3.067, 4.459, 20.405], [-0.737, 5.748, 20.406], [0.006, 1.767, 20.388], [-3.88, 3.069, 20.409]]}}], "notes_on_the_results": {"notes": ["the chemical potentials given are in the middle of the range that the two crystals allow; the search could add or remove atoms at those, as if from a reservoir, and the interface energy includes what that gained; had the two crystals been their only source, with pure elements left over, the same cells would give about 2.4 J/m², or less if those elements reacted in turn"]}, "run_times": ["structure search with the learned potential PET-MAD (179 atoms): 784 s on 16 vCPUs (Intel Xeon).", "r²SCAN relaxation in our DFT code (179 atoms): 211 s on 16 vCPUs (AMD EPYC).", "r²SCAN single point in our DFT code (179 atoms): 803 s on 16 vCPUs (AMD EPYC)."]}